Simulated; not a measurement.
{"formula": "Mn2TiSe6", "space_group": "C2/m", "property": "one free layer's structure and bands, and the energy to peel it off the crystal", "method": {"name": "r²SCAN+rVV10, with HSE06 for the gap that is marked so", "program": "dft", "known_error": "Layers with moments or a Hubbard U are all but untested against measurement, and in our tests of r²SCAN+rVV10 on others its exfoliation energies lay within the wide scatter of measurements for three crystals and 35% under the one measurement for a fourth, the gaps of 11 monolayers were on average a fifth narrower than tunnelling spectra give on a substrate (which itself narrows them), and the ionisation energies of three dichalcogenides were within 0.15 eV of the usual values on a substrate, so that with the narrow gaps their affinities came out 0.4 to 0.6 eV too large, while wide-gap BN's ionisation energy was 1.5 eV too small. Those tests were all without HSE06."}, "notes": ["Those differ slightly, which adds to the error of any difference between the runs, and can by itself fail a check.", "The gap is called direct or indirect in the zone of the layer's magnetic cell.", "The layer's values leave out spin–orbit coupling.", "The free layer keeps the order of spins that it has within the crystal, and no other was tried.", "The shortest contact between the crystal's layers is Se–Se.", "The layer was relaxed with about 14 Å of vacuum between its images, keeping its symmetry, and wasn't tested for distortions or unstable vibrations. Its cell is converged to about 0.3% by its stress, with any steps made between relaxations in fixed cells.", "The space group and the ground state are the bulk crystal's, as are the sizes of the errors in the later notes, though their warnings about the method hold for the layer too.", "The remaining notes are on the crystal's structure and ground state.", "r²SCAN+rVV10 can give a metal moments that are too large, or that the real one lacks, and can choose the wrong order."], "caution": "Some of these results are doubtful; see the notes after them.", "values": {"exfoliation_energy_meV_per_Å2": 19.3, "exfoliation_energy_meV_per_atom": 69, "exfoliation_energy_from_a_better_stacking_meV_per_Å2": 20.5, "layer_band_gap_eV": 0.06, "layer_gap_is_direct": true, "layer_valence_top_at": "Γ", "layer_conduction_bottom_at": "Γ", "layer_band_gap_hse06_eV": 0.22, "layer_ionisation_energy_eV": 5.16, "layer_electron_affinity_eV": 5.1, "layer_magnetic_order": "antiferromagnetic", "layer_thickness_between_outermost_nuclei_Å": 3.03, "layer_strain_when_freed_percent": {"least": -0.2, "greatest": -0.1}, "layer_spacing_in_the_crystal_Å": 6.13, "shortest_contact_between_layers_Å": 3.72}, "structure": {"free_layer": {"layer_group_in_its_standard_setting": "c2/m11", "cell": {"a": 3.531, "b": 18.164, "gamma": 90.0}, "columns": ["element", "x", "y", "height_Å", "moment_within_its_sphere_μB"], "atoms": [["Mn", 0.0, 0.8351, -0.011, 3.15], ["Mn", 0.5, 0.3351, -0.011, -3.15], ["Mn", 0.0, 0.1649, 0.011, -3.15], ["Mn", 0.5, 0.6649, 0.011, 3.15], ["Ti", 0.0, 0.5, 0.0, 0.0], ["Ti", 0.5, 0.0, 0.0, 0.0], ["Se", 0.0, 0.0572, -1.515, 0.02], ["Se", 0.5, 0.5572, -1.515, -0.02], ["Se", 0.0, 0.3859, -1.487, 0.07], ["Se", 0.5, 0.8859, -1.487, -0.07], ["Se", 0.0, 0.7219, -1.374, -0.18], ["Se", 0.5, 0.2219, -1.374, 0.18], ["Se", 0.0, 0.2781, 1.374, 0.18], ["Se", 0.5, 0.7781, 1.374, -0.18], ["Se", 0.0, 0.6141, 1.487, -0.07], ["Se", 0.5, 0.1141, 1.487, 0.07], ["Se", 0.0, 0.9428, 1.515, -0.02], ["Se", 0.5, 0.4428, 1.515, 0.02]], "relaxed_in": "r²SCAN+rVV10"}, "bulk_crystal": {"cell": {"a": 15.709, "b": 3.538, "c": 7.42, "beta": 107.02}, "sites": [["Mn", "4i", 0.3351, 0, 0.6704], ["Ti", "2a", 0, 0, 0], ["Se", "4i", 0.1697, 0, 0.0986], ["Se", "4i", 0.1705, 0, 0.5658], ["Se", "4i", 0.5001, 0, 0.7528]], "relaxed_in": "r²SCAN+rVV10", "starting_structure": "a calculated one from the Alexandria database"}}, "ground_state": {"method": "r²SCAN+rVV10", "program": "dft", "energy_above_hull_meV_per_atom": 17, "magnetic_order": "antiferromagnetic"}, "notes_on_the_results": {"notes": ["By an estimate from runs of rigid layers, the crystal would gain 1.2 meV/Å² by sliding its layers to another stacking.", "Where the edges lie is less sure than the gap, since other valleys may come close.", "In HSE06, by the DFT code, at the same positions and without spin–orbit coupling, the layer's gap is 0.22 eV. The crystal's gap in HSE06 is 0.11 eV.", "The cell given is the layer's magnetic one, with 2 times the area of its chemical cell.", "r²SCAN can give a metal moments that the real one lacks, so the layer's may be false, and so may the gap that it has with them.", "The remaining notes are on the crystal's structure and ground state.", "The ground state's bands, in r²SCAN+rVV10, touch or overlap only slightly, and that functional can close a real gap."]}, "run_times": {"this_property": ["r²SCAN+rVV10 single point, 11 runs (18 atoms, spin-polarised): from 38 s (48 k-points, cell with vacuum) to 2.3 min (528 k-points) on 16 vCPUs (AMD EPYC), summing to 17 min.", "r²SCAN+rVV10 relaxation in a fixed cell, 4 runs (18 atoms, 48 k-points, spin-polarised, cell with vacuum): from 42 s to 58 s (both of those: 4 steps) on 16 vCPUs (AMD EPYC), summing to 3.3 min.", "r²SCAN+rVV10 single point with band energies, 5 runs (18 atoms, 48 k-points, spin-polarised, cell with vacuum): from 50 s (bands at 20 k-points) to 2.0 min (bands at 80 k-points) on 16 vCPUs (AMD EPYC), summing to 5.9 min.", "HSE06 single point with band energies, 4 runs (18 atoms, spin-polarised): from 92 s (6 k-points, bands at 3 k-points) to 2.0 min (48 k-points, bands at 6 k-points) on 32 vCPUs (AMD EPYC), summing to 7.5 min.", "PBEsol+U single point, 12 runs (18 atoms, spin-polarised): from 17 s (8 k-points) to 47 s (4 k-points, cell with vacuum) on 4 vCPUs (AMD EPYC), summing to 6.3 min.", "PBEsol+U search for the lowest filling of the orbitals, 2 runs (18 atoms, spin-polarised, light settings): 49 s (8 k-points) and 64 s (4 k-points, cell with vacuum) on 4 vCPUs (AMD EPYC).", "HSE06 single point with band energies, 2 runs (18 atoms, spin-polarised): 11 min (48 k-points, bands at 6 k-points) and 15 min (6 k-points, bands at 3 k-points) on 32 vCPUs (AMD EPYC).", "Together these used 25 vCPU-hours."]}}